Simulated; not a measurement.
{"formula": "Sc6GeAs2Se3", "space_group": "C2/m", "property": "orbital make-up of the electronic states", "method": {"name": "r²SCAN, with Löwdin's projections of the states", "program": "our DFT code", "known_error": "In our tests on 61 crystals, our DFT code and VASP agreed within 0.05 eV on a centre and 1 point on a share nine times in ten, but another choice of orbitals often changes a share by 10 to 60% of itself, and typically moves a centre by 0.1 eV, or by 0.3 for an early metal's d and 0.7 for a metal's p."}, "notes": ["Our DFT code projects the states on free atoms' orbitals, made orthogonal by Löwdin's method, and our own script averages over energy, so counts and shares are approximate.", "A shell's centre is the mean energy of the middle 80% of its filled states, over all its element's atoms, and its marks are the means around their 10% and 90% points. Its count includes its share of the bonds, so a formally empty shell has one too.", "Energies are from the Fermi level, and states are counted down to −17 eV. A shell may have gaps between its marks, so its centre is a mean and needn't be a level. Weight in a distant band can pull a mark far out, and the centre too.", "Densities of states are of both spins, and are converged to about 5%, except beside narrow peaks and in dips. Those at the Fermi level are averaged over about 0.1 eV, so beside a steep edge they take in its tail.", "The rest of the states lies in shells that aren't named, such as most elements' outer s, or in no orbital, as between the atoms. Most metals' empty p shells aren't projected on, so their neighbours' counts and shares take in part of that weight.", "The d shell of Sc is wide enough to take in part of the neighbours' states, so its weight in the filled states and at the Fermi level can be too high.", "These states are calculated without spin–orbit coupling, which would split Se 4p."], "values": {"filled_shells": {"Sc 3d": {"electrons_per_atom": 1.8, "centre_eV": -3.11, "lower_mark_eV": null, "upper_mark_eV": -0.5}, "Ge 4s": {"electrons_per_atom": 1.4, "centre_eV": -8.77, "lower_mark_eV": -9.1, "upper_mark_eV": -7.1}, "Ge 4p": {"electrons_per_atom": 3.4, "centre_eV": -2.2, "lower_mark_eV": -4.5, "upper_mark_eV": -1.3}, "As 4s": {"electrons_per_atom": 1.6, "centre_eV": -11.59, "lower_mark_eV": -12.0, "upper_mark_eV": -10.7}, "As 4p": {"electrons_per_atom": 4.1, "centre_eV": -3.43, "lower_mark_eV": -5.2, "upper_mark_eV": -2.3}, "Se 4p": {"electrons_per_atom": 4.8, "centre_eV": -4.77, "lower_mark_eV": -6.0, "upper_mark_eV": -3.3}}, "states_at_the_fermi_level_per_eV_per_atom": 0.32, "mean_states_per_eV_per_atom_in_ranges_from_the_fermi_level": {"−1.5 to 0 eV": 0.17, "−0.3 to 0 eV": 0.27, "0 to 0.3 eV": 0.38, "0 to 1.5 eV": 0.8}, "shares_at_the_fermi_level_percent": {"Sc 3d": 85, "Se 4p": 4, "As 4p": 3, "Ge 4p": 2, "the rest": 5}, "states_at_the_fermi_level_per_eV_per_atom_of_its_element": {"Sc 3d": 0.55, "Ge 4s": 0.002, "Ge 4p": 0.086, "As 4s": 0.003, "As 4p": 0.057, "Se 4p": 0.057}}, "structure": {"cell": {"a": 16.931, "b": 3.868, "c": 7.774, "beta": 103.67}, "sites": [["Sc", "4i", 0.162, 0, 0.0885], ["Sc", "4i", 0.1696, 0, 0.5758], ["Sc", "4i", 0.4979, 0, 0.7597], ["Ge", "2a", 0, 0, 0], ["As", "4i", 0.3332, 0, 0.6663], ["Se", "2c", 0, 0, 0.5], ["Se", "4i", 0.3323, 0, 0.1674]], "relaxed_in": "r²SCAN", "starting_structure": "a calculated one from the Alexandria database"}, "ground_state": {"method": "r²SCAN", "program": "our DFT code", "energy_above_hull_meV_per_atom": 2, "magnetic_order": "none"}, "notes_on_the_results": {"notes": ["Part of Sc 3d lies far down, among the s bands, which pull its lower mark down to −7.9 eV, so that isn't given as a value.", "Within 1.5 eV of the Fermi level the density of states, per eV and atom and averaged over about 0.1 eV, is highest (1.64) at the upper end of that range. Within 1.5 eV of the Fermi level it is lowest (0.10) at −0.85 eV."]}, "run_times": {"this_property": ["Our DFT code, r²SCAN single point with density of states (12 atoms, 500 k-points, 2,601-point k-mesh for the density of states): 1.7 min on 16 vCPUs (AMD EPYC)."]}}